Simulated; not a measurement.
{"material": "P-31c Ti₃O(0001) on P-42₁c Pd₄Se(100)", "family": "joints between two conductors", "design": {"substrate": "Pd4Se", "film": "Ti3O", "fit": 1}, "method": "One abrupt interface between two stoichiometric slabs in vacuum, at 0 K, with the film strained to the substrate. Indices are on the axes of each space group's standard setting. Each crystal was relaxed beforehand in r²SCAN+rVV10 in VASP. The learned potential PET-MAD ranked its faces and endings, and with D3 chose the arrangement, and but for magnetic metals and some other magnets set the film's thinning and inner displacements and each slab's far face, which DFT holds as they are. r²SCAN+rVV10 in our DFT code (PAW, 480 eV, dipole correction) relaxed up to 6 Å on each side of the interface, and the same atoms of each slab alone, for up to three pairs of endings. The values are those of the pair with the highest work of separation less the cost of its two cuts, which is the potential's less what the bare slabs gain in DFT.", "check_against_measurements": {"summary": "The works were compared with published values for 30 pairs. The 6 pairs of solid elements, whose values rest on estimated surface energies, were 0.27 J/m² off (root mean square), but the 24 of a metal on a carbide, nitride or boride, mostly measured as liquid drops and then raised by 28% (the median by which the solid metals' calculated surface energies exceed their liquids' measured surface tensions), were 1.3 J/m² too high on average, and their differences hardly beat predicting none (1.15 against 1.26 J/m²). The work functions of 41 faces, nearly all of elements, were 0.31 eV off, and 0.11 eV too low on average. Works between other compounds, and the distance, are unchecked. About a fifth of the library was added after this comparison: most of its magnets, ordered alloys and semimetals, every crystal of over 24 atoms, and those with Pr, Nd or a noble gas.", "properties": {"work of separation": {"bar": "missed, with an error in a change of 1.18 J/m², against a bar of 0.45 and 1.44 for predicting no change", "least_change_taken_as_resolved": "1.45 J/m²"}, "contact potential": {"bar": "missed, with an error in a change of 0.41 eV, against a bar of 0.30 and 0.82 for predicting no change", "least_change_taken_as_resolved": "0.45 eV"}}}, "warnings": ["Nothing tests how far the two crystals would react in time, or whether this interface could be grown. Other faces, endings or oxygen contents can give very different values."], "substrate": {"formula": "Pd4Se", "space_group": "P-42_1c", "lattice_lengths_A": [5.255, 5.255, 5.677], "face": "(100)", "cells_in_the_ending": 1, "outer_planes_before_relaxing": "Pd, Pd₂ at 0.6 Å, Pd at 1.3 Å, Se at 2.0 Å", "on_the_relaxed_bare_face": "each element's outermost atom lies at a depth of 0.0 Å for Pd and 1.6 Å for Se", "bare_work_function_eV": 4.87}, "film": {"formula": "Ti3O", "space_group": "P-31c", "lattice_lengths_A": [5.127, 5.127, 9.462], "face": "(0001)", "cells_in_the_ending": 1, "outer_planes_before_relaxing": "Ti₃, Ti₃ at 2.2 Å", "on_the_relaxed_bare_face": "each element's outermost atom lies at a depth of 0.0 Å for Ti and 3.5 Å for O", "note": "The lattice lengths are the unstrained crystal's, and the bare levels the strained film's.", "bare_work_function_eV": 4.7}, "fit": "4 cells of Ti₃O(0001) on 3 of Pd₄Se(100), with [11-20] along [010], in 89.5 Å² and 171 atoms; the film is strained by +2.5% and −4.1% in the plane and +0.7% along its normal", "values": {"work_of_separation_J_per_m2": 5.4, "shortest_distance_across_A": 2.54, "contact_potential_eV": -0.17}, "standard_errors": {}, "definitions": {"work_of_separation_J_per_m2": "The energy to part the interface into two relaxed slabs, with the film still strained.", "shortest_distance_across_A": "The shortest distance between an atom of the substrate and one of the film.", "contact_potential_eV": "The film's work function less the substrate's, on the bare faces that join."}, "search": ["the learned potential PET-MAD, with D3's dispersion, relaxed 120 placings of 6 pairs of endings, and has a work of separation of 5.62 J/m² for this one", "Pd₄Se ends, before relaxing and in one cell of its face, in Pd, Pd₂ at 0.6 Å, Pd at 1.3 Å, Se at 2.0 Å", "Ti₃O ends, before relaxing and in one cell of its face, in Ti₃, Ti₃ at 2.2 Å"], "other_endings": ["in the same DFT with Pd₄Se ending in Se, Pd at 0.7 Å, Pd₂ at 1.3 Å, Pd at 2.0 Å, which ranks 1.23 J/m² behind: contact potential −0.46 eV and work of separation 4.16 J/m², with a bare work function of 5.15 eV for Pd₄Se and Ti–Se nearest across (its joined cell's furthest atom, of Pd, moved 1.31 Å; less sure, for a rearranged joined cell)"], "bonding": "shortest distance across 2.54 Å (Ti–Pd, the film's atom first); contacts within 1.17 times their covalent radii and 0.7 Å of both atoms' shortest: Ti–Pd 40.2 per nm² at 2.54–2.80 Å", "structure": {"cell_A": [[5.255, 0.0, 0.0], [0.0, 17.032, 0.0], [0.0, 0.0, 40.32]], "symbols": "Se Pd Pd Pd Pd Se Pd Pd Pd Pd Se Pd Pd Pd Pd Se Pd Pd Pd Pd Se Pd Pd Pd Pd Se Pd Pd Pd Pd Se Pd Pd Pd Pd Se Pd Pd Pd Pd Se Pd Pd Pd Pd Se Pd Pd Pd Pd Se Pd Pd Pd Pd Se Pd Pd Pd Pd Se Pd Pd Pd Pd Se Pd Pd Pd Pd Se Pd Pd Pd Pd O O Ti Ti Ti Ti Ti Ti O O Ti Ti Ti Ti Ti Ti O O Ti Ti Ti Ti Ti Ti O O Ti Ti Ti Ti Ti Ti O O Ti Ti Ti Ti Ti Ti O O Ti Ti Ti Ti Ti Ti O O Ti Ti Ti Ti Ti Ti O O Ti Ti Ti Ti Ti Ti O O Ti Ti Ti Ti Ti Ti O O Ti Ti Ti Ti Ti Ti O O Ti Ti Ti Ti Ti Ti O O Ti Ti Ti Ti Ti Ti", "substrate_atoms": 75, "positions_from_the_learned_potential_A": [[2.66, 2.85, 6.75], [3.9, 4.78, 7.6], [4.54, 1.97, 8.01], [1.96, 0.99, 8.2], [1.34, 3.78, 8.57], [0.04, 0.04, 9.37], [3.79, 3.75, 10.11], [3.34, 0.88, 10.65], [0.69, 1.99, 10.79], [1.21, 4.79, 11.32], [2.63, 2.84, 12.03], [4.04, 4.8, 12.7], [4.58, 1.96, 13.24], [1.95, 0.88, 13.44], [1.4, 3.72, 13.97], [5.23, 0.05, 14.63], [3.88, 3.69, 15.24], [3.23, 0.63, 16.05], [0.51, 1.81, 16.33], [1.01, 4.66, 16.56], [2.64, 2.82, 17.03], [3.72, 4.53, 18.72], [3.84, 1.59, 18.83], [1.13, 0.34, 18.88], [0.98, 3.15, 18.9], [2.66, 8.53, 6.75], [3.9, 10.45, 7.6], [4.54, 7.65, 8.01], [1.96, 6.67, 8.2], [1.34, 9.46, 8.57], [0.04, 5.72, 9.37], [3.79, 9.42, 10.11], [3.34, 6.56, 10.65], [0.69, 7.67, 10.79], [1.21, 10.47, 11.32], [2.63, 8.52, 12.03], [4.04, 10.47, 12.7], [4.58, 7.64, 13.24], [1.95, 6.56, 13.44], [1.4, 9.39, 13.97], [5.22, 5.73, 14.63], [3.89, 9.37, 15.24], [3.22, 6.3, 16.06], [0.51, 7.49, 16.32], [1.02, 10.34, 16.56], [2.64, 8.5, 17.02], [3.71, 10.2, 18.73], [3.85, 7.27, 18.82], [1.13, 6.02, 18.88], [0.97, 8.82, 18.89], [2.66, 14.2, 6.75], [3.9, 16.13, 7.6], [4.54, 13.32, 8.01], [1.96, 12.34, 8.2], [1.34, 15.14, 8.57], [0.04, 11.39, 9.37], [3.79, 15.1, 10.11], [3.34, 12.24, 10.65], [0.69, 13.34, 10.79], [1.21, 16.14, 11.32], [2.63, 14.19, 12.03], [4.04, 16.15, 12.7], [4.58, 13.31, 13.24], [1.95, 12.23, 13.44], [1.4, 15.07, 13.97], [5.23, 11.41, 14.63], [3.88, 15.05, 15.25], [3.23, 11.99, 16.05], [0.52, 13.17, 16.31], [1.03, 16.01, 16.55], [2.64, 14.17, 17.04], [3.7, 15.89, 18.72], [3.86, 12.93, 18.82], [1.15, 11.71, 18.88], [0.95, 14.51, 18.89], [0.69, 11.68, 33.57], [3.33, 13.05, 33.57], [4.15, 14.49, 32.6], [4.28, 11.69, 32.61], [1.66, 13.04, 32.63], [5.24, 13.09, 30.38], [5.17, 15.92, 30.34], [2.54, 14.5, 30.32], [0.8, 11.66, 29.11], [0.8, 14.51, 29.1], [1.61, 13.08, 27.81], [1.68, 15.93, 27.84], [4.32, 14.51, 27.86], [2.72, 14.5, 25.65], [2.64, 11.67, 25.61], [0.01, 13.08, 25.6], [0.9, 11.67, 24.36], [3.53, 13.08, 24.36], [4.33, 14.51, 23.09], [4.42, 11.67, 23.13], [1.81, 13.08, 23.13], [0.14, 13.1, 20.94], [0.1, 15.95, 20.88], [2.75, 14.48, 20.84], [3.32, 15.93, 33.57], [0.7, 0.28, 33.57], [1.52, 1.72, 32.6], [1.65, 15.95, 32.61], [4.28, 0.26, 32.63], [2.61, 0.31, 30.38], [2.54, 3.14, 30.34], [5.17, 1.72, 30.32], [3.42, 15.92, 29.11], [3.43, 1.74, 29.1], [4.24, 0.3, 27.81], [4.3, 3.15, 27.84], [1.69, 1.74, 27.86], [0.09, 1.73, 25.65], [0.01, 15.93, 25.62], [2.63, 0.3, 25.61], [3.51, 15.93, 24.36], [0.89, 0.3, 24.36], [1.73, 1.72, 23.1], [1.77, 15.91, 23.1], [4.41, 0.31, 23.13], [2.76, 0.29, 20.87], [2.76, 3.13, 20.87], [0.13, 1.74, 20.93], [0.69, 3.16, 33.57], [3.33, 4.54, 33.57], [4.15, 5.98, 32.6], [4.28, 3.17, 32.61], [1.66, 4.52, 32.63], [5.24, 4.57, 30.38], [5.17, 7.4, 30.34], [2.54, 5.98, 30.32], [0.8, 3.14, 29.11], [0.8, 5.99, 29.1], [1.61, 4.56, 27.81], [1.68, 7.41, 27.84], [4.32, 5.99, 27.86], [2.72, 5.99, 25.65], [2.64, 3.15, 25.62], [0.0, 4.56, 25.61], [0.9, 3.16, 24.36], [3.51, 4.56, 24.36], [4.34, 5.99, 23.1], [4.41, 3.16, 23.13], [1.78, 4.56, 23.11], [0.1, 4.59, 20.88], [0.14, 7.42, 20.94], [2.76, 5.97, 20.85], [3.32, 7.42, 33.57], [0.7, 8.79, 33.57], [1.52, 10.23, 32.6], [1.65, 7.43, 32.61], [4.28, 8.78, 32.63], [2.61, 8.83, 30.38], [2.54, 11.66, 30.34], [5.17, 10.24, 30.32], [3.42, 7.4, 29.11], [3.43, 10.25, 29.1], [4.24, 8.82, 27.81], [4.3, 11.67, 27.84], [1.69, 10.25, 27.86], [0.09, 10.25, 25.65], [0.01, 7.41, 25.62], [2.63, 8.82, 25.61], [3.53, 7.42, 24.36], [0.89, 8.82, 24.36], [1.71, 10.24, 23.07], [1.79, 7.41, 23.13], [4.4, 8.84, 23.12], [2.76, 8.8, 20.86], [2.78, 11.64, 20.88], [0.11, 10.27, 20.86]], "relaxed_positions_A": [[2.66, 2.85, 6.75], [3.9, 4.78, 7.6], [4.54, 1.97, 8.01], [1.96, 0.99, 8.2], [1.34, 3.78, 8.57], [0.04, 0.04, 9.37], [3.79, 3.75, 10.11], [3.34, 0.88, 10.65], [0.69, 1.99, 10.79], [1.21, 4.79, 11.32], [2.63, 2.84, 12.03], [4.04, 4.8, 12.7], [4.58, 1.96, 13.24], [1.95, 0.88, 13.44], [1.4, 3.71, 13.97], [5.24, 0.05, 14.63], [3.89, 3.7, 15.25], [3.24, 0.68, 16.01], [0.53, 1.86, 16.25], [1.03, 4.7, 16.57], [2.63, 2.84, 17.02], [3.66, 4.52, 18.78], [3.81, 1.56, 18.84], [1.13, 0.39, 18.9], [0.93, 3.18, 18.91], [2.66, 8.53, 6.75], [3.9, 10.45, 7.6], [4.54, 7.65, 8.01], [1.96, 6.67, 8.2], [1.34, 9.46, 8.57], [0.04, 5.72, 9.37], [3.79, 9.42, 10.11], [3.34, 6.56, 10.65], [0.69, 7.67, 10.79], [1.21, 10.47, 11.32], [2.63, 8.52, 12.03], [4.04, 10.47, 12.7], [4.58, 7.64, 13.24], [1.95, 6.56, 13.44], [1.39, 9.39, 13.97], [5.24, 5.73, 14.63], [3.89, 9.39, 15.24], [3.24, 6.34, 16.02], [0.53, 7.54, 16.25], [1.04, 10.38, 16.58], [2.63, 8.5, 17.02], [3.65, 10.18, 18.77], [3.82, 7.24, 18.84], [1.12, 6.07, 18.9], [0.93, 8.86, 18.91], [2.66, 14.2, 6.75], [3.9, 16.13, 7.6], [4.54, 13.32, 8.01], [1.96, 12.34, 8.2], [1.34, 15.14, 8.57], [0.04, 11.39, 9.37], [3.79, 15.1, 10.11], [3.34, 12.24, 10.65], [0.69, 13.34, 10.79], [1.21, 16.14, 11.32], [2.63, 14.19, 12.03], [4.04, 16.15, 12.7], [4.58, 13.31, 13.24], [1.95, 12.23, 13.44], [1.4, 15.07, 13.97], [5.24, 11.41, 14.63], [3.88, 15.06, 15.25], [3.24, 12.03, 16.01], [0.54, 13.22, 16.25], [1.05, 16.05, 16.57], [2.64, 14.19, 17.05], [3.65, 15.89, 18.77], [3.84, 12.88, 18.83], [1.16, 11.76, 18.9], [0.89, 14.54, 18.9], [0.72, 11.67, 33.59], [3.36, 13.05, 33.59], [4.17, 14.49, 32.62], [4.3, 11.68, 32.63], [1.68, 13.03, 32.65], [5.26, 13.08, 30.4], [5.19, 15.91, 30.36], [2.57, 14.49, 30.34], [0.82, 11.66, 29.13], [0.83, 14.5, 29.12], [1.63, 13.07, 27.83], [1.7, 15.92, 27.86], [4.35, 14.5, 27.88], [2.73, 14.5, 25.67], [2.65, 11.66, 25.63], [0.01, 13.09, 25.61], [0.91, 11.68, 24.37], [3.53, 13.08, 24.38], [4.31, 14.52, 23.06], [4.42, 11.67, 23.14], [1.8, 13.08, 23.11], [0.11, 13.09, 20.94], [0.1, 15.97, 20.88], [2.71, 14.48, 20.83], [3.35, 15.93, 33.59], [0.73, 0.27, 33.59], [1.54, 1.71, 32.62], [1.68, 15.94, 32.63], [4.31, 0.26, 32.65], [2.63, 0.31, 30.4], [2.57, 3.14, 30.36], [5.2, 1.72, 30.34], [3.45, 15.91, 29.13], [3.45, 1.73, 29.12], [4.26, 0.3, 27.83], [4.33, 3.15, 27.86], [1.72, 1.73, 27.88], [0.11, 1.73, 25.67], [0.02, 15.92, 25.63], [2.63, 0.31, 25.62], [3.52, 15.93, 24.37], [0.9, 0.29, 24.38], [1.7, 1.72, 23.08], [1.77, 15.91, 23.11], [4.4, 0.32, 23.13], [2.74, 0.27, 20.89], [2.74, 3.13, 20.87], [0.09, 1.74, 20.92], [0.72, 3.15, 33.59], [3.36, 4.53, 33.59], [4.17, 5.97, 32.62], [4.3, 3.17, 32.63], [1.68, 4.52, 32.65], [5.26, 4.56, 30.4], [5.19, 7.4, 30.36], [2.57, 5.97, 30.34], [0.82, 3.14, 29.13], [0.83, 5.99, 29.12], [1.63, 4.56, 27.83], [1.7, 7.4, 27.86], [4.35, 5.99, 27.88], [2.73, 5.99, 25.67], [2.65, 3.14, 25.63], [0.01, 4.57, 25.61], [0.91, 3.16, 24.37], [3.52, 4.56, 24.38], [4.32, 5.99, 23.09], [4.41, 3.16, 23.12], [1.78, 4.56, 23.1], [0.09, 4.6, 20.89], [0.11, 7.43, 20.94], [2.72, 5.96, 20.87], [3.35, 7.41, 33.59], [0.73, 8.79, 33.59], [1.54, 10.23, 32.62], [1.68, 7.42, 32.63], [4.31, 8.78, 32.65], [2.63, 8.82, 30.4], [2.57, 11.65, 30.36], [5.2, 10.23, 30.34], [3.45, 7.4, 29.13], [3.45, 10.25, 29.12], [4.26, 8.81, 27.83], [4.33, 11.66, 27.86], [1.72, 10.25, 27.88], [0.11, 10.25, 25.67], [0.02, 7.4, 25.63], [2.64, 8.83, 25.62], [3.53, 7.43, 24.38], [0.89, 8.81, 24.38], [1.69, 10.24, 23.06], [1.79, 7.41, 23.12], [4.4, 8.85, 23.12], [2.74, 8.8, 20.87], [2.75, 11.64, 20.9], [0.08, 10.29, 20.86]], "largest_force_eV_per_A": 0.026}, "run_times": ["structure search with the learned potential PET-MAD and D3 (171 atoms): 550 s on 16 vCPUs (AMD EPYC).", "r²SCAN+rVV10 relaxation of a slab in our DFT code, 5 runs (75 to 171 atoms): 209 to 1,829 s each on 16 vCPUs (AMD EPYC, Intel Xeon).", "r²SCAN+rVV10 single point of a slab in our DFT code, 5 runs (75 to 171 atoms): 83 to 503 s each on 16 vCPUs (AMD EPYC, Intel Xeon)."]}